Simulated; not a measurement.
{"formula": "MgIn2Se2S2", "space_group": "R-3m", "property": "electric field gradients and quadrupole couplings", "method": {"name": "r²SCAN+rVV10", "program": "dft", "known_error": "In our tests on 74 crystals, 83 quadrupole couplings of various elements lay typically 10% from the measured ones, and within 25% four times in five, though small ones can be far off."}, "notes": ["The gradients are for atoms at rest. Vzz is the tensor's principal value of largest size. A coupling is the size of eQVzz/h, for the isotope's tabulated quadrupole moment Q (Stone, IAEA, INDC(NDS)-0833, 2021).", "Spin–orbit coupling is left out, which can move the gradients at and beside In. In our tests it moved some heavy elements' by next to nothing, and Bi's in Bi₂Se₃ by over half.", "The remaining notes are on the crystal's structure and ground state.", "The gap in r²SCAN+rVV10 is typically 20 to 30% too narrow, by our tests."], "values": {"sites": {"Mg": {"Vzz_1e21_V_per_m2": 0.41, "asymmetry": 0.0, "isotope": "25Mg", "quadrupole_coupling_size_MHz": 1.98, "highest_NQR_line_MHz": 0.593}, "In": {"Vzz_1e21_V_per_m2": -12.3, "asymmetry": 0.0, "Vzz_axis": "along c (towards a neighbouring S)", "isotope": "115In", "quadrupole_coupling_size_MHz": 229, "highest_NQR_line_MHz": 38.2}, "Se": {"Vzz_1e21_V_per_m2": -7.17, "asymmetry": 0.0}, "S": {"Vzz_1e21_V_per_m2": 11.9, "asymmetry": 0.0, "isotope": "33S", "quadrupole_coupling_size_MHz": 20.0, "highest_NQR_line_MHz": 10.0}}}, "structure": {"cell": {"a": 3.986, "c": 38.939}, "sites": [["Mg", "3a", 0, 0, 0], ["In", "6c", 0, 0, 0.2397], ["Se", "6c", 0, 0, 0.1259], ["S", "6c", 0, 0, 0.3009]], "relaxed_in": "r²SCAN+rVV10", "starting_structure": "a calculated one, made by putting other elements into a structure from the Materials Project or the Crystallography Open Database and relaxing it with the learned potential PET-OMat"}, "ground_state": {"method": "r²SCAN+rVV10", "program": "dft", "energy_above_hull_meV_per_atom": 9, "magnetic_order": "none"}, "notes_on_the_results": {"notes": ["By Löwdin's projections, In's p orbital along the axis of Vzz holds 0.56 electrons, and the two across it 0.50 each on average. These counts move charge from anions to cations, so they compare only between sites with like neighbours, and to about 0.03 electron. In our tests an imbalance of under 0.2 electron followed the gradient poorly."]}, "run_times": {"this_property": ["r²SCAN+rVV10 single point with electric field gradients (7 atoms, 256 k-points): 9 s on 4 vCPUs (AMD EPYC).", "r²SCAN+rVV10 single point (7 atoms, 256 k-points): 11 s on 4 vCPUs (AMD EPYC).", "Together these used 80 vCPU-seconds."]}}